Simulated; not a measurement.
{"subject": "Segregation of F as an interstitial to the coincidence interface of tetragonal WSi2(110) with Ta-terminated WC-type TaN(0001)", "series": ["Guests as interstitials at the coincidence interface of tetragonal WSi2(110) with Ta-terminated WC-type TaN(0001), in which the guest changes", "F as an interstitial at the interfaces of WSi2 (C11b), in which the other material or the faces that meet changes"], "method": "Plane-wave PAW r²SCAN, at a cutoff of 570 eV, with no spin–orbit coupling, zero-point energy or entropy. The periodic cell has 135 sites and one guest for every 0.71 nm² of the interface, 9.0 Å from its images. Its size is fixed, and its second interface, whose atoms are held, is 13.7 Å away across the WSi2. The learned potential PET-MAD proposed forms at the interface from 66 starts. r²SCAN relaxed 6 of those forms, mostly the likeliest to be lowest. The perfect crystal, in a cell of 81 sites, was searched likewise. Throughout, the perfect crystal included, the guest is an added atom. It may prefer another sort of site, which isn't compared here. A guest beside a vacancy wasn't tried, and a large one may lie lower there. Nor was it tried on the sites of the TaN or inside that, where it may lie lower. Relaxations ran to 0.015 eV/Å, looser than the program's default, on 6 k-points with a Gaussian smearing of 0.25 eV. Each energy is a single point on 34 k-points, at a smearing of 0.15 eV, with a search for lower electronic states, extrapolated to no smearing. In those the program solves a few k-points and interpolates to the rest, which isn't its default, and the search's trials take a coarser mesh. The other cells' meshes are about as dense. The other methods are such single points on r²SCAN's lowest structures, scaled to their own volume of WSi2: PBEsol (510 eV, lengths × 0.9988) and RPBE (510 eV, lengths × 1.011). Neighbours are an element's atoms up to 1.25 times as far as its nearest. A segregation energy is a form's energy less that of the guest's lowest form in the perfect crystal, so a negative one means that the interface binds it. The perfect crystal's two low forms were also relaxed in r²SCAN in a cell of 432 sites, where that method puts the other one lower. That changes its lowest energy by -0.14 eV in r²SCAN, +0.03 eV in PBEsol and +0.03 eV in RPBE, and the segregation energies count from there. Whether the guest would dissolve or precipitate isn't tested.", "known_errors": "In our tests on 6 cases at interfaces, twice the area moved the lowest segregation energy by 0.04 eV on average (8% of the mean size, and at most 0.11 eV), and the change in the work of separation by 0.07 eV on average (8% of the mean size, and at most 0.18 eV). Harder searches on other potentials found a form over 0.05 eV lower, in the bulk or at the interface, in none of 20 random cases, and on the faces in 4 of 20. None of those tests had a compound wire or SiO2. An added guest in a conducting compound has many forms. In MoSi2 and WSi2 a defect's energy can converge slowly with the cell's size. So a weak binding's sign may differ at a lower coverage. ", "lab_check": "Too few measurements could be compared to pass or fail our segregation energies at interfaces. Against the only one, a loosely measured enthalpy at Al's interface with Al₂O₃, r²SCAN bound the guest too weakly, by 57% of the measured size.", "clean_interface": {"method": "r²SCAN", "surface_cells_of_wire_and_partner": [4, 9], "angle_between_their_shortest_lattice_vectors_deg": 0.2, "wire_strain_percent": 0, "partner_principal_strains_percent": [3.1, 2.3], "wire_thickness_A": 13.7, "partner_thickness_A": 11.0, "wire_atoms_in_a_full_layer": 12, "wire_atoms_added_at_the_interface": 0, "wires_outer_layers": [{"atoms": 12, "spacing_from_the_partners_first_layer_A": 2.37}], "pairs_across_the_interface": {"Si-N": {"shortest_A": 3.71}, "Si-Ta": {"shortest_A": 2.53, "within_3.37_A": {"pairs_per_nm2": 26.8, "mean_A": 2.85}}, "W-N": {"shortest_A": 3.86}, "W-Ta": {"shortest_A": 2.58, "within_3.98_A": {"pairs_per_nm2": 24.0, "mean_A": 3.27}}}, "work_of_separation_J_m2": 4.76, "work_of_parting_one_layer_within_the_wire_J_m2": 4.04, "found_by": "learned potentials' searches over translations and the number of the wire's formula units, with the lowest forms relaxed in r²SCAN. The orientation and termination were chosen, and the interface was kept sharp."}, "in_the_perfect_crystal": [{"form": "interstitial", "r²SCAN": {"nearest_site_of_the_clean_cell_A": 1.04, "guest_to_neighbours_A": {"Si": [1.67], "W": [2.15, 2.15]}, "guest_Voronoi_volume_A3": 10.2, "largest_move_of_the_host_A": 0.64, "guest_Bader_charge_e": -0.98}}, {"form": "interstitial", "r²SCAN": {"nearest_site_of_the_clean_cell_A": 1.01, "guest_to_neighbours_A": {"Si": [1.58], "W": [1.99]}, "guest_Voronoi_volume_A3": 10.5, "largest_move_of_the_host_A": 0.59, "guest_Bader_charge_e": -0.99, "above_the_lowest_eV": 0.03}}], "at_the_interface": [{"form": "interstitial, 1.0 Å from the plane, towards the TaN", "such_places_per_nm2": 1.41, "r²SCAN": {"nearest_site_of_the_clean_cell_A": 1.58, "guest_to_neighbours_A": {"Ta": [1.99, 2.04, 2.04], "N": [2.44, 2.47, 2.5], "Si": [2.66, 3.04, 3.12]}, "guest_Voronoi_volume_A3": 11.1, "largest_move_of_the_host_A": 0.41, "guest_Bader_charge_e": -0.8, "segregation_energy_eV": -4.42}}, {"form": "interstitial, 0.9 Å from the plane, towards the TaN", "such_places_per_nm2": 1.41, "r²SCAN": {"nearest_site_of_the_clean_cell_A": 1.72, "guest_to_neighbours_A": {"Ta": [2.0, 2.03, 2.05], "Si": [2.47, 2.88], "N": [2.5, 2.53, 2.56]}, "guest_Voronoi_volume_A3": 11.3, "largest_move_of_the_host_A": 0.34, "guest_Bader_charge_e": -0.82, "segregation_energy_eV": -4.4}}, {"form": "interstitial, 0.8 Å from the plane, towards the TaN", "such_places_per_nm2": 1.41, "r²SCAN": {"nearest_site_of_the_clean_cell_A": 1.71, "guest_to_neighbours_A": {"Ta": [2.02, 2.03, 2.04], "Si": [2.3, 2.84], "N": [2.5, 2.58, 2.67]}, "guest_Voronoi_volume_A3": 11.2, "largest_move_of_the_host_A": 0.38, "guest_Bader_charge_e": -0.83, "segregation_energy_eV": -4.1}}, {"form": "interstitial, 1.0 Å from the plane, towards the TaN", "such_places_per_nm2": 1.41, "r²SCAN": {"nearest_site_of_the_clean_cell_A": 1.68, "guest_to_neighbours_A": {"Ta": [1.98, 2.0, 2.02], "N": [2.42, 2.44, 2.48], "Si": [2.59, 2.77]}, "guest_Voronoi_volume_A3": 10.9, "largest_move_of_the_host_A": 0.31, "guest_Bader_charge_e": -0.81, "segregation_energy_eV": -4.07}}, {"form": "interstitial, 0.9 Å from the plane, towards the TaN", "such_places_per_nm2": 1.41, "r²SCAN": {"nearest_site_of_the_clean_cell_A": 1.54, "guest_to_neighbours_A": {"Ta": [2.01, 2.03, 2.04], "N": [2.47, 2.47, 2.58], "W": [2.63]}, "guest_Voronoi_volume_A3": 11.1, "largest_move_of_the_host_A": 0.47, "guest_Bader_charge_e": -0.81, "segregation_energy_eV": -3.99}}, {"form": "interstitial, 1.0 Å from the plane, towards the TaN", "such_places_per_nm2": 1.41, "r²SCAN": {"nearest_site_of_the_clean_cell_A": 1.51, "guest_to_neighbours_A": {"Ta": [2.0, 2.03, 2.04], "N": [2.42, 2.45, 2.52], "Si": [2.73, 2.97, 3.19], "W": [2.74]}, "guest_Voronoi_volume_A3": 11.0, "largest_move_of_the_host_A": 0.54, "guest_Bader_charge_e": -0.8, "segregation_energy_eV": -3.71}}], "lowest_form": {"segregation_energy_eV": {"r²SCAN": -4.42, "PBEsol": -4.22, "RPBE": -4.09}, "agreement": "The methods agree on the sign. In r²SCAN, PBEsol and RPBE the interface binds the guest. They span 0.33 eV, or 7% of the largest."}, "cohesion": {"method": "The cell is parted between its two materials by 13 Å of vacuum, with a dipole correction, and relaxed. The change in the work of separation is the guest's energy on the faces less that in its lowest form at the interface (Rice and Wang's measure), so a positive one strengthens it and a negative one embrittles it. This is ideal brittle parting, with no plasticity, and it matters only as far as the guest gathers there. r²SCAN relaxed 4 of the potential's forms on the faces. The two materials stay joined at the cell's second interface.", "lab_check": "This sort missed its lab check, of the sign of a guest's effect on adhesion. With the guest in the lowest form that counted on either face, r²SCAN (in some cases r²SCAN+rVV10) had the right sign in 12 of 13 cases where it lowers a measured adhesion, and in 6 of 11 where it raises one (3 of 11 before we found values on oxides' faces unsound, and stopped counting them). With the guest kept on the wire's face those were 9 of 13 and 9 of 11. Most of the measurements are loose, and a bare face can be far more reactive than a real one.", "doubts": ["Some of these results are doubtful; see the notes after them."], "with_the_guest_on_the_face_of_the_wire": {"form": "added, 2.0 Å beyond the outermost plane of the face of WSi2", "r²SCAN": {"guest_to_neighbours_A": {"W": [1.9]}, "largest_move_of_the_host_A": 0.25, "guest_Bader_charge_e": -0.66, "change_in_work_function_eV": 0.46, "segregation_energy_eV": -6.95}, "change_in_work_of_separation_eV_per_guest": {"r²SCAN": -2.54, "PBEsol": -2.66, "RPBE": -2.86}, "at_this_coverage": {"r²SCAN": {"J_m2": -0.57, "percent_of_the_clean_work": -12.1}}, "agreement": "The methods agree on the sign. In r²SCAN, PBEsol and RPBE it lowers the work of this parting, which isn't the easiest. They span 0.32 eV, or 11% of the largest."}, "with_the_guest_on_the_face_of_the_other_material": {"form": "added, 1.3 Å beyond the outermost plane of the face of TaN", "r²SCAN": {"guest_to_neighbours_A": {"Ta": [2.21, 2.22, 2.22], "N": [2.74]}, "largest_move_of_the_host_A": 0.05, "guest_Bader_charge_e": -0.78, "change_in_work_function_eV": -0.1, "segregation_energy_eV": -8.08}, "change_in_work_of_separation_eV_per_guest": {"r²SCAN": -3.67, "PBEsol": -3.68, "RPBE": -3.7}, "at_this_coverage": {"r²SCAN": {"J_m2": -0.83, "percent_of_the_clean_work": -17.4}}, "agreement": "The methods agree on the sign. In r²SCAN, PBEsol and RPBE it lowers the work of separation of the interface. They span 0.03 eV, or 1% of the largest."}, "notes_on_the_results": {"doubts": ["In r²SCAN, on the faces, the cell without the guest is magnetic, which may be an artefact.", "The clean WSi2 parts more easily within itself, so this isn't where the joint would break, and its own atoms may also gain by staying on the other face."]}}, "structure": {"about": "The lowest form at the interface, relaxed in r²SCAN, in Å, from the guest outwards. The interface is normal to z.", "cell": [[9.029, 0.0, 0.0], [4.46, 7.851, 0.0], [-0.123, 0.212, 24.719]], "atoms": "F 0.00 0.00 0.00; Ta 0.07 -1.99 0.15; Ta 1.68 1.14 0.18; Ta -1.69 1.14 0.16; N -1.54 -0.82 1.70; N 1.58 -0.83 1.70; N 0.01 1.89 1.64; Si 0.04 -1.17 -2.39; W 0.05 1.47 -2.36; Si -2.19 0.03 -2.11; Si 2.33 0.04 -2.08; Ta -2.95 -1.63 0.26; Ta 3.01 -1.63 0.28; Ta 0.03 -1.65 3.06; Ta -1.49 0.96 3.06; Ta 1.51 0.96 3.06; Ta -0.02 3.61 0.11; N 0.06 -3.44 1.70; N -3.02 1.84 1.70; N 3.04 1.83 1.70; W -2.19 -2.52 -2.22; Si -2.12 2.72 -2.15; W 2.35 -2.54 -2.20; Si 2.22 2.74 -2.16; Si 0.05 -3.76 -2.09; Ta -2.98 -1.66 3.10; Ta 4.53 0.83 0.33; Ta 3.04 -1.66 3.11; Si -1.08 0.76 -4.47; W 1.22 -0.56 -4.48; Ta -0.01 3.58 3.05; Ta 3.07 3.57 0.20; N -2.97 -3.40 1.63; N -1.47 -0.76 4.51; N 1.53 -0.77 4.52; N 0.00 1.84 4.50; N -4.49 -0.83 1.75; Si -4.45 -1.13 -1.93; Si -1.06 -1.88 -4.49; Si 1.19 2.06 -4.48; W 4.57 1.54 -2.18; W -3.31 -0.55 -4.45; Ta 4.53 0.96 3.12; Ta 3.00 3.57 3.07; Si 1.22 -3.18 -4.45; N 0.05 -3.39 4.50; Si 3.46 0.76 -4.40; N 3.01 1.84 4.51; N -2.99 1.84 4.53; W -1.10 3.38 -4.50; Si 3.47 -1.86 -4.43; Ta 0.04 -1.64 5.94; Ta 1.52 0.98 5.94; Ta -1.48 0.98 5.95; Si -4.42 -3.75 -2.41; N -2.97 -3.40 4.49; Si -3.28 -3.15 -4.50; N -4.50 -0.77 4.54; W 3.43 3.38 -4.48; Ta -2.98 -1.63 5.93; Si 0.09 -1.22 -6.74; W 0.06 1.38 -6.74; Ta 3.04 -1.63 5.98; Ta -0.01 3.60 5.91; Ta 5.95 3.57 0.18; Si -2.20 0.07 -6.71; N -5.98 -3.40 1.64; Si 2.33 0.08 -6.74; Si 5.69 2.06 -4.43; W -2.17 -2.54 -6.75; N -1.45 -0.75 7.36; Ta 3.00 3.60 5.91; Ta 4.53 0.98 5.96; W 2.35 -2.54 -6.73; N 0.02 1.85 7.34; N 1.53 -0.75 7.39; Si -2.20 2.70 -6.75; Si 2.32 2.70 -6.73; Ta 6.02 3.57 3.08; Si 0.09 -3.86 -6.73; N 0.04 -3.38 7.34; Si -4.43 -1.22 -6.71; N 3.03 1.88 7.34; N -2.98 1.87 7.37; N -5.98 -3.39 4.52; W 4.58 1.38 -6.73; N -3.01 -3.34 7.28; N -4.48 -0.74 7.39; Si -4.43 -3.85 -6.74; Ta 0.05 -1.68 8.81; Ta 1.57 0.96 8.80; Ta -1.43 1.00 8.89; Si -1.05 0.72 -8.99; W 1.20 -0.60 -9.00; Ta 6.02 3.60 5.95; Si -1.05 -1.92 -9.01; Si 1.19 2.02 -8.99; Ta -2.94 -1.60 8.76; Ta -0.01 3.58 8.73; Ta 3.06 -1.66 8.90; W -3.31 -0.60 -8.99; Si 1.23 -3.21 -8.98; W -1.08 3.33 -9.01; Si 3.46 0.72 -9.00; Si 3.46 -1.91 -8.99; Ta 2.89 3.68 8.70; Ta 4.57 1.07 8.82; N -5.98 -3.38 7.38; Si -3.28 -3.22 -9.01; W 3.44 3.33 -9.01; Si 5.69 2.01 -9.00; Ta 5.97 3.53 8.84; W 1.04 -0.41 11.21; Si -1.26 -1.72 11.09; Si 1.03 2.24 11.06; W 0.07 1.36 -11.26; Si 0.08 -1.28 -11.27; Si -2.21 0.02 -11.22; Si -1.22 0.85 11.41; Si 2.32 0.04 -11.28; Si 1.14 -2.96 11.11; Si 3.30 0.82 11.13; W -3.47 -0.45 11.22; W -2.16 -2.59 -11.27; W 2.33 -2.59 -11.25; Si -2.20 2.66 -11.28; W -1.22 3.52 11.20; Si -3.40 2.10 11.11; Si 2.33 2.65 -11.31; Si -3.36 -3.08 10.96; Si 0.10 -3.90 -11.29; Si 3.39 -1.75 11.40; Si -4.42 -1.27 -11.22; W 3.43 3.43 11.21; W 4.58 1.33 -11.26; Si -4.41 -3.89 -11.29"}, "run_times": ["relaxations with the learned potential PET-MAD, which propose the guest's sites, 4 runs (81 to 135 atoms): 155 to 241 s each on 16 vCPUs (AMD EPYC, Intel Xeon).", "r²SCAN relaxation, 34 runs (81 to 136 atoms): 89 to 2,016 s each on 8 vCPUs (AMD EPYC, Intel Xeon).", "r²SCAN single point, with a search for lower electronic states, in the DFT code, 5 runs (81 to 82 atoms): 285 to 490 s each on 8 vCPUs (AMD EPYC, AMD EPYC 9755, Intel Xeon).", "PBEsol stresses of the perfect crystal, for its lattice, in the DFT code (3 atoms): 22 s on 16 vCPUs (AMD EPYC).", "PBEsol single point, with a search for lower electronic states, in the DFT code, 4 runs (81 to 82 atoms): 159 to 404 s each on 8 vCPUs (AMD EPYC, Intel Xeon).", "RPBE stresses of the perfect crystal, for its lattice, in the DFT code (3 atoms): 25 s on 16 vCPUs (AMD EPYC).", "RPBE single point, with a search for lower electronic states, in the DFT code, 4 runs (81 to 82 atoms): 163 to 254 s each on 8 vCPUs (AMD EPYC, Intel Xeon).", "r²SCAN single point, with a search for lower electronic states, in the DFT code (135 atoms): 846 s on 16 vCPUs (Intel Xeon).", "r²SCAN single point, with a search for lower electronic states, in the DFT code, 12 runs (135 to 433 atoms): 45 to 200 s each on one H100.", "PBEsol single point, with a search for lower electronic states, in the DFT code, 8 runs (135 to 433 atoms): 26 to 87 s each on one H100.", "RPBE single point, with a search for lower electronic states, in the DFT code, 8 runs (135 to 433 atoms): 25 to 118 s each on one H100.", "r²SCAN relaxation, in which at least one calculation stopped for want of memory, 6 runs: 245 to 684 s each on 8 vCPUs (AMD EPYC, Intel Xeon).", "r²SCAN relaxation (135 atoms): 381 s on 16 vCPUs (Intel Xeon).", "r²SCAN relaxation, 7 runs (135 to 433 atoms): 16 to 39 s each on one H100."]}